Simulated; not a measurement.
{"formula": "La3SbO7", "space_group": "Cmcm", "property": "Bader charges", "method": {"name": "r²SCAN, with Bader's analysis of the density", "program": "our DFT code", "known_error": "In our tests on over 100 crystals, our DFT code's and VASP's mean charges of an element differed by 0.01 e in the median, and by about 0.3 e at most, in perchlorates, where our DFT code's match a calculation with all the electrons."}, "notes": ["A Bader charge is not an oxidation state: in a salt it's usually smaller, and in an alloy it also counts how the atoms share the space.", "Our own script averages the atoms' charges, and gives any maximum of the density on a bond between two like atoms of a non-metal or metalloid to those atoms.", "The values leave out spin–orbit coupling.", "The remaining notes are on the crystal's structure and ground state.", "The gap in r²SCAN is typically 20 to 30% too narrow, by our tests."], "caution": "The crystal's structure or ground state is in some doubt; see the notes after the results.", "values": {"mean_charges_e": {"La": 2.16, "Sb": 3.04, "O": -1.36}, "mean_basin_volumes_Å3": {"La": 18.4, "Sb": 9.1, "O": 14.4}}, "structure": {"cell": {"a": 11.181, "b": 7.618, "c": 7.765}, "sites": [["La", "4a", 0, 0, 0], ["La", "8g", 0.2275, 0.2968, 0.25], ["Sb", "4b", 0, 0.5, 0], ["O", "4c", 0, 0.4242, 0.25], ["O", "8g", 0.1305, 0.0236, 0.25], ["O", "16h", 0.1243, 0.3167, 0.5345]], "relaxed_in": "r²SCAN", "starting_structure": "a calculated one from the Materials Project"}, "ground_state": {"method": "r²SCAN", "program": "our DFT code", "energy_above_hull_meV_per_atom": 0, "magnetic_order": "none"}, "notes_on_the_results": {"notes": ["The remaining notes are on the crystal's structure and ground state.", "Learned potentials relaxed some other structures of this formula and put them higher, and DFT didn't calculate them, so one may still be lower."]}, "run_times": {"this_property": ["Our DFT code, r²SCAN single point with Bader charges (22 atoms, 128 k-points): 26 s on 4 vCPUs (AMD EPYC)."]}}